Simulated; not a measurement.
{"formula": "Sc4SnSiN", "space_group": "Cmcm", "property": "electric field gradients and quadrupole couplings", "method": {"name": "r²SCAN", "program": "dft", "known_error": "In our tests on 74 crystals, none a known magnet or with a U, 83 quadrupole couplings lay typically 10% from the measured ones, but small ones can be far off, and in four salts with nearly degenerate d orbitals Fe's Mössbauer splittings were mostly 1.6 to 3 times too large."}, "notes": ["The gradients are for atoms at rest. Vzz is the tensor's principal value of largest size. A coupling is the size of eQVzz/h, for the isotope's tabulated quadrupole moment Q (Stone, IAEA, INDC(NDS)-0833, 2021). A site's number counts its element's sites in the structure's order.", "Spin–orbit coupling is left out, which can move the gradients at and beside Sn. In our tests it moved some heavy elements' by next to nothing, and Bi's in Bi₂Se₃ by over half.", "The gradients are those of the magnetic state, whose order, uneven filling of the orbitals or slight distortion can give a site a gradient or an asymmetry that the structure's symmetry forbids. Where it makes a site's atoms differ, the largest is given. An NQR line leaves out the hyperfine field of that order, which would split it."], "caution": "Some of these results are doubtful; see the notes after them.", "values": {"sites": {"Sc1": {"Vzz_1e21_V_per_m2": -3.09, "asymmetry": 0.4, "Vzz_axis": "along b (towards a neighbouring N)", "isotope": "45Sc", "quadrupole_coupling_size_MHz": 16.5, "highest_NQR_line_MHz": 3.47}, "Sc2": {"Vzz_1e21_V_per_m2": -4.0, "asymmetry": 0.22, "Vzz_axis": "along b (towards a neighbouring N)", "isotope": "45Sc", "quadrupole_coupling_size_MHz": 21.3, "highest_NQR_line_MHz": 4.54}, "Sc3": {"Vzz_1e21_V_per_m2": -8.8, "asymmetry": 0.2, "Vzz_axis": "towards a neighbouring N", "isotope": "45Sc", "quadrupole_coupling_size_MHz": 46.8, "highest_NQR_line_MHz": 9.99}, "Sn": {"Vzz_1e21_V_per_m2": -4.05, "asymmetry": 0.23}, "Si": {"Vzz_1e21_V_per_m2": -1.28, "asymmetry": 0.09}, "N": {"Vzz_1e21_V_per_m2": 2.55, "asymmetry": 0.0, "isotope": "14N", "quadrupole_coupling_size_MHz": 1.26, "highest_NQR_line_MHz": 0.944}}}, "structure": {"cell": {"a": 6.071, "b": 14.616, "c": 6.077}, "sites": [["Sc", "4c", 0, 0.086, 0.25], ["Sc", "4c", 0, 0.405, 0.25], ["Sc", "8d", 0.25, 0.25, 0], ["Sn", "4c", 0, 0.6033, 0.25], ["Si", "4c", 0, 0.8871, 0.25], ["N", "4c", 0, 0.2478, 0.25]], "relaxed_in": "r²SCAN", "starting_structure": "a calculated one from the Alexandria database"}, "ground_state": {"method": "r²SCAN", "program": "dft", "energy_above_hull_meV_per_atom": 76, "magnetic_order": "ferromagnetic", "kind_of_order_is_decided_in_this_method": false}, "notes_on_the_results": {"notes": ["At Sn, Si and N, a coarser mesh of k-points may change the gradient by up to a quarter, or by 0.04 × 10²¹ V/m² where it is small.", "The remaining notes are on the crystal's structure and ground state.", "The magnetic order is undecided, since the lowest states are too close to rank with confidence. DFT often gives a metal weak moments that the real one lacks, so this one's may not be real."]}, "run_times": {"this_property": ["r²SCAN single point with electric field gradients, 2 runs (14 atoms, spin-polarised): 50 s (320 k-points) and 57 s (864 k-points) on 16 vCPUs."]}}